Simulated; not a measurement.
{"formula": "Fe3CuAl4", "space_group": "P4/mmm", "property": "altermagnetism and spin splitting", "method": {"name": "r²SCAN", "program": "dft", "known_error": "Its classing of a given order agreed with a second analysis for all 137 antiferromagnets in our tests, so it is as sure as the calculated order and structure."}, "notes": ["The remaining notes are on the crystal's structure and ground state.", "r²SCAN puts the magnetic metals Cr, Fe and Co too low in energy beside many of their compounds, so one that has been made can seem unstable, most of all where that element is among its competing phases.", "r²SCAN can give a metal moments that are too large, or that the real one lacks, and can choose the wrong order."], "caution": "The crystal's structure or ground state is in some doubt; see the notes after the results.", "structure": {"cell": {"a": 2.983, "c": 11.169}, "sites": [["Fe", "1a", 0, 0, 0], ["Fe", "2g", 0, 0, 0.2447], ["Cu", "1b", 0, 0, 0.5], ["Al", "2h", 0.5, 0.5, 0.125], ["Al", "2h", 0.5, 0.5, 0.3672]], "relaxed_in": "r²SCAN", "starting_structure": "a calculated one from the Alexandria database"}, "values": {"is_altermagnet": false, "largest_spin_moment_within_a_sphere_μB": 2.2}, "ground_state": {"method": "r²SCAN", "program": "dft", "energy_above_hull_meV_per_atom": 44, "magnetic_order": "antiferromagnetic"}, "notes_on_the_results": {"notes": ["In the calculated order, spins are parallel out to 2.73 Å, and opposed in all of the Fe1–Fe1 pairs at 2.98 Å and in all of the Fe2–Fe2 pairs at 2.98 Å. An element's sites are numbered as they come in the structure. The real crystal's pattern can be another.", "It isn't an altermagnet, since a translation takes one spin's atoms to the other's, which makes the two spins' bands the same at every k-point. None of the orders that were searched is one.", "The remaining notes are on the crystal's structure and ground state.", "Another structure of this formula, one from Alexandria in space group P4/mmm too, with much the same sites but 2% larger in volume, lies 16 meV per atom below the crystal."]}}